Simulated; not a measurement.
{"formula": "Cu4Sb", "space_group": "I4/m", "property": "plasma frequency and Fermi velocity", "method": {"name": "r²SCAN", "program": "The DFT code and BoltzTraP2 26.3.1", "known_error": "In our tests on 28 metals, its plasma frequencies missed the measured ones by 13% in the median and were mostly too high, most of all in the magnets Fe and FeSn, at 1.7 and 2.6 times the measured."}, "notes": ["BoltzTraP2 interpolated the bands from 1155 irreducible k-points. The sums over the Fermi surface are at 300 K, without spin–orbit coupling. The plasma frequency is Drude's, unscreened. All electrons are taken to have one mean free path λ, which isn't calculated. Correlations that make electrons heavier are left out."], "structure": {"cell": {"a": 6.043, "c": 3.774}, "sites": [["Cu", "8h", 0.1864, 0.4029, 0], ["Sb", "2a", 0, 0, 0]], "relaxed_in": "r²SCAN", "starting_structure": "a calculated one from the Alexandria database"}, "values": {"plasma_frequency_eV": 6.9, "rms_fermi_velocity_1e5_m_per_s": 9.54, "resistivity_times_mean_free_path_1e-16_ohm_m2": 10.2, "lowest_plasma_frequency_eV": 6.56, "highest_plasma_frequency_eV": 7.07, "resistivity_times_mean_free_path_along_best_axis_1e-16_ohm_m2": 9.86, "resistivity_times_mean_free_path_along_worst_axis_1e-16_ohm_m2": 11.0}, "ground_state": {"method": "r²SCAN", "program": "dft", "energy_above_hull_meV_per_atom": 104, "magnetic_order": "none"}, "notes_on_the_results": {"notes": ["The plasma frequency is 7.07 eV in the ab plane and 6.56 along c, with a root mean square of 6.90. On their own k-mesh, these sums have 0.28 states per eV and atom at the Fermi level.", "The resistivity times λ is 9.86 × 10⁻¹⁶ Ω m² in the ab plane and 11.0 along c, with a harmonic mean of 10.2."]}, "run_times": {"this_property": ["r²SCAN single point with band energies, 4 runs (5 atoms, 768 k-points): from 14 s (bands at 168 k-points) to 29 s (bands at 395 k-points) on 4 vCPUs (Intel Xeon), summing to 85 s.", "r²SCAN single point with band energies (5 atoms, 768 k-points, bands at 1,155 k-points): 14 s on 16 vCPUs (AMD EPYC).", "BoltzTraP2, band interpolation and Boltzmann transport, 3 runs (5 atoms, 3 bands): from 8 s (168 irreducible k-points) to 13 s (1,155 irreducible k-points) on 4 vCPUs (Intel Xeon), summing to 29 s.", "Together these used 11 vCPU-minutes."]}}